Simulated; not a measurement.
{"fragment": "H2O", "formula": "H2O", "face": "Ir(111)", "about": "Part of a network of reactions for the thermal atomic layer deposition of Ir on itself. The slab was cut from the crystal at rev-vdW-DF2's lattice (a = 3.859 Å), and is 11.1 Å thick, with its lowest 67% of atoms held. In rev-vdW-DF2's tests of this slab with Cl, CO and an adatom, a finer k-mesh than the energies' moved an energy of adsorption by up to 0.02 eV (1.0%), a wider cell (where the site was the same) by 0.05 eV (2.3%), and more held layers by 0.06 eV (2.9%), where the percentages are of those energies' mean size.", "method": "Plane-wave PAW DFT. rev-vdW-DF2 made the structures and vibrations, from starts that learned potentials proposed, and r²SCAN+rVV10, optB88-vdW and RPBE are single points on those structures. optB88-vdW is close kin to rev-vdW-DF2, so their agreement shows little, and RPBE has no dispersion, so it binds large fragments too weakly. A star marks what is adsorbed. Each fragment is alone in its cell on a clean face, where a film that grows is crowded and rough. Energies are electronic, with no zero-point energy unless they say so. The slab is Ir96, with its lowest 64 atoms held, in a cell of 1.03 nm² by 27.5 Å, with a dipole correction. Its k-mesh is 2×2 shifted for structures and 3×3 shifted for energies, which are extrapolated from a Gaussian smearing of 0.2 eV. Each energy had a search for lower electronic states. rev-vdW-DF2's also tested for a magnet, and the other methods have spin only where it found one. Free molecules and solids were relaxed in rev-vdW-DF2 too, in cells and meshes of their own, and each method has one cutoff for them and the slab. Atoms count as bonded within 1.22 times the sum of their covalent radii plus 0.1 Å, and hollows of different stacking aren't told apart. Wavenumbers are with the slab held still, so by the reduced mass the stretch of a bond to one of its atoms is too low, by up to about half where that atom is much the lighter.", "search": "The learned potential PET-MAD relaxed 32 starts, which were made by docking it at random sites. It then tried 16 changes to the lowest. Another learned potential relaxed 48 more starts. DFT relaxed 1 of the proposed structures.", "known_errors": ["Against 9 binding energies of H, O and small molecules on Ru, Rh and Ir, derived from measurements, the mean absolute error was 0.33 eV (29% of the mean size) in rev-vdW-DF2, 0.49 (43%) in r²SCAN+rVV10, 0.33 (29%) in optB88-vdW and 0.29 (25%) in RPBE. In rev-vdW-DF2, all of them were too strong. RPBE's error is mostly that of NH₃ and two alkanes, which it binds too weakly or not at all. In rev-vdW-DF2, 7 differences between them of over 0.2 eV (0.61 on average) were 25% off, and 100% had the right sign. So rev-vdW-DF2 missed our pass mark (0.2 eV and 25%, with differences under 50% off and 85% right in sign). Trends between faces are barely tested. No measured case had a halogen, a precursor or a large ligand, or was on Mo or a compound.", "A random 75 early fragments were searched again, about three times as hard and from another seed. In rev-vdW-DF2 that found a state over 0.1 eV lower (3% of a mean formation energy) in 6 of them, by at most 0.8 eV. The larger ones among them had had about 50 to 65 starts on PET-MAD, where later ones have 112."], "adsorption_energy_eV": {"reaction": "H2O(g) → H2O*", "rev-vdW-DF2": -0.53, "r²SCAN+rVV10": -0.7, "optB88-vdW": -0.52, "RPBE": -0.08, "range": "0.62 eV, 136% of their mean size (0.18 eV without RPBE)", "signs": "agree"}, "desorption": {"about": "Whole, by detailed balance with an ideal gas, assuming that every collision sticks with no barrier, on 15 sites a nm². It may react sooner. The adsorbate's atoms vibrate harmonically on a rigid slab, with imaginary modes and those under 50 cm⁻¹ raised to that, which understates the entropy of what is loosely bound.", "°C": [200, 300, 400], "rev-vdW-DF2_zero_point_change_on_adsorbing_eV": 0.08, "free_energy_of_adsorption_at_10_Pa_eV": {"rev-vdW-DF2": [0.54, 0.75, 0.95], "r²SCAN+rVV10": [0.37, 0.58, 0.78], "optB88-vdW": [0.55, 0.75, 0.96]}, "log10_rate_constant_per_s": {"rev-vdW-DF2": [10.0, 10.8, 11.3], "r²SCAN+rVV10": [8.2, 9.3, 10.1], "optB88-vdW": [10.1, 10.9, 11.4], "range": [1.9, 1.6, 1.3]}, "unbound_at_this_structure_or_too_weakly_bound_for_a_rate_in": ["RPBE"]}, "in_rev-vdW-DF2": {"bonded": "O to 1 Ir", "bonds_to_the_slab_Å": {"O1–Ir(s)": [2.28]}, "own_bonds_Å": {"O1–H2": 0.98, "O1–H3": 0.98}, "bader_charge_e": 0.09, "bader_charges_e": {"O1": -1.06, "H2": 0.57, "H3": 0.57}, "work_function_eV": {"clean": 5.75, "with_it": 5.17}, "d_band_centre_of_the_bonded_atoms_when_clean_eV": -2.13, "largest_move_of_a_slab_atom_Å": 0.04, "wavenumbers_cm-1": "34 107 112 238 583 606 1543 3512 3607", "structure_Å": "O1 0.00 0.00 2.32; H2 0.32 -0.91 2.51; H3 0.76 0.59 2.52; Ir(s) -0.06 0.02 0.04"}, "run_times": ["a search for a fragment's poses with the learned potential PET-MAD (99 atoms): 118 s on 16 vCPUs (AMD EPYC).", "relaxations with a learned potential, and not DFT (99 atoms): 5 s on one shared H100.", "rev-vdW-DF2 relaxation of a slab, 2 runs (96 to 99 atoms): 58 to 87 s each on 16 vCPUs (AMD EPYC).", "rev-vdW-DF2 single point on a slab, with a search for lower electronic states, 3 runs (96 to 99 atoms): 30 to 579 s each on 16 vCPUs (AMD EPYC).", "r²SCAN+rVV10 single point on a slab, with a search for lower electronic states, 2 runs (96 to 99 atoms): 196 to 206 s each on 16 vCPUs (AMD EPYC).", "optB88-vdW single point on a slab, with a search for lower electronic states, 2 runs (96 to 99 atoms): 52 to 97 s each on 16 vCPUs (AMD EPYC).", "RPBE single point on a slab, with a search for lower electronic states, 2 runs (96 to 99 atoms): 39 to 53 s each on 16 vCPUs (AMD EPYC).", "rev-vdW-DF2 force constants of an adsorbate by finite differences in the DFT code (99 atoms): 337 s on 16 vCPUs (AMD EPYC)."]}